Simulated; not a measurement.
{"formula": "Mn2RhPt5", "space_group": "Pbam", "property": "Bader charges", "method": {"name": "r²SCAN, with Bader's analysis of the density", "program": "our DFT code", "known_error": "In our tests on over 100 crystals, our DFT code's and VASP's mean charges of an element differed by 0.01 e in the median, and by about 0.3 e at most, in perchlorates, where our DFT code's match a calculation with all the electrons."}, "notes": ["A Bader charge is not an oxidation state: in a salt it's usually smaller, and in an alloy it also counts how the atoms share the space.", "Our own script averages the atoms' charges, and gives any maximum of the density on a bond between two like atoms of a non-metal or metalloid to those atoms.", "Electrons between the atoms, as in an electride, count as an atom's unless the density has a maximum there.", "The values leave out spin–orbit coupling.", "The remaining notes are on the crystal's structure and ground state.", "A non-collinear magnetic order, of which none was calculated, may be lower.", "r²SCAN can give a metal moments that are too large, or that the real one lacks, and can choose the wrong order."], "caution": "The crystal's structure or ground state is in some doubt; see the notes after the results.", "values": {"mean_charges_e": {"Mn": 1.09, "Rh": -0.06, "Pt": -0.43}, "mean_basin_volumes_Å3": {"Mn": 9.6, "Rh": 14.6, "Pt": 16.8}}, "structure": {"cell": {"a": 5.506, "b": 11.014, "c": 3.888}, "sites": [["Mn", "4g", 0.2484, 0.1246, 0], ["Rh", "2b", 0, 0, 0.5], ["Pt", "2d", 0, 0.5, 0.5], ["Pt", "4g", 0.2485, 0.8771, 0], ["Pt", "4h", 0, 0.7516, 0.5]], "relaxed_in": "r²SCAN", "starting_structure": "a calculated one from the Alexandria database"}, "ground_state": {"method": "r²SCAN", "program": "our DFT code", "energy_above_hull_meV_per_atom": 10, "magnetic_order": "ferromagnetic", "kind_of_order_is_decided_in_this_method": false}, "notes_on_the_results": {"notes": ["The remaining notes are on the crystal's structure and ground state.", "The magnetic order is undecided, since the lowest states are too close to rank with confidence."]}, "run_times": {"this_property": ["Our DFT code, r²SCAN single point with Bader charges (16 atoms, 432 k-points, spin-polarised): 64 s on 16 vCPUs (AMD EPYC)."]}}